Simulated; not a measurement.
{"formula": "PdAlTe2", "space_group": "R3m", "property": "optical response and colour of a metal", "method": {"name": "r²SCAN+rVV10", "program": "dft", "known_error": "In our tests on 21 metals, its reflectance near 633 nm missed the measured one by 4 percentage points in the median, but by 19 to 28 in copper, TiN and AuAl₂, and in an earlier test by 38 in VN."}, "notes": ["The spectrum is that of independent particles, without local fields or spin–orbit coupling. The free electrons' damping isn't calculated, but taken as 0.1 eV. The transitions between bands are smeared by 0.1 eV, and their lifetimes, which would smooth peaks and dips, are left out.", "A reflectance is a flat surface's at normal incidence, and the colour is that of its mirror reflection in daylight. They and ε are means over polarisations. The film is free-standing and has that mean ε, and the sunlight is AM1.5G. The sphere is far smaller than the wavelength, and a value for a range is a mean over photon energy. The dip is the lowest clear local minimum from 390 to 750 nm, and its place is only rough.", "Local fields would change ε most for light polarised perpendicular to its layers.", "The lowest plasmon is taken as the first energy at which ε₁ rises through zero with an ε₂ under 2, or under 5 if that zero is sharp. The strongest peak of energy loss can lie far higher. Over 8 eV ε₁ often grazes zero, so the plasmon can be many eV wide, and another zero could have counted. Its energy hasn't been tested against measurement."], "values": {"unscreened_plasma_energy_of_free_electrons_eV": 3.29, "least_unscreened_plasma_energy_over_polarisations_eV": 2.03, "polarisation_of_plasmon_and_onset": "across c", "lowest_plasmon_eV": 17.0, "interband_onset_eV": null, "reflectance_percent": {"450 nm": 31, "550 nm": 22, "633 nm": 24, "650 nm": 25}, "permittivity_at_633_nm": {"ε1": 3.1, "ε2": 5.6}, "dip_in_reflectance": {"wavelength_nm": 570, "reflectance_percent": 21}, "interband_ε2": {"0.5 eV": 18, "0.75 eV": 35, "1 eV": 9.3, "1.25 eV": 8.2, "1.5 eV": 6.4, "2 eV": 5.2, "3 eV": 8.3, "5 eV": 8.6}, "colour_CIELAB": {"L*": 55, "a*": 5, "b*": -12, "C*": 13}, "sunlight_absorbed_by_an_opaque_piece_percent": 60, "daylight_through_a_10_nm_film_percent": 62, "width_of_hyperbolic_range_eV": 0.05, "absorption_of_a_small_sphere_in_water_um2_per_um3": {"400 to 700 nm": 11, "700 to 1350 nm": 13}, "mean_interband_ε2_from_800_to_2500_nm": 16}, "structure": {"cell": {"a": 4.024, "c": 21.742}, "sites": [["Pd", "3a", 0, 0, 0], ["Al", "3a", 0, 0, 0.3848], ["Te", "3a", 0, 0, 0.1226], ["Te", "3a", 0, 0, 0.6052]], "relaxed_in": "r²SCAN+rVV10", "starting_structure": "a calculated one from the Alexandria database"}, "ground_state": {"method": "r²SCAN+rVV10", "program": "dft", "energy_above_hull_meV_per_atom": 83, "magnetic_order": "none"}, "notes_on_the_results": {"notes": ["The free electrons' plasma energy is 3.29 eV (3.8 across c and 2.0 along c). The plasmon is given for light polarised across c, where the crystal conducts best. That polarisation's ε₁ first rises through zero at 0.56 eV, but with an ε₂ of 37 that is too damped to count as a plasmon. The lowest zero that is sharp, or has little loss, is the plasmon at 17.00 eV.", "Up to 8 eV, the mean ε₂ of the transitions between bands has local peaks of 41 at 0.7 eV and 14 at 4.6 eV. For light polarised across c, the ε₂ of the transitions between bands is already over 1 at 0.3 eV, the lowest energy that is looked at, so no onset is given. A clear window, in which it stays under 1 just above the plasmon, is looked for only where the plasmon lies under 5 eV.", "At 633 nm, by axis, ε is 2.0 + 3.3i across c and 5.4 + 10i along c. Depending on the polarisation, it reflects 17% across c and 37% along c, a contrast of 20 points.", "Between 0.5 and 5 eV, a small sphere of it in water absorbs with its most prominent peak at 1.76 eV, where its cross-section for each volume is 23 μm² per μm³ and ε is −0.62 + 4.5i for the polarisation that absorbs most. By 5 eV that cross-section has risen further, to 50. The sphere's plasmon needs ε₁ near −3.5 and a small ε₂.", "From 1.02 eV to 1.07 eV the crystal is hyperbolic: ε₁ is negative for one polarisation and positive for another, and in both larger in size than ε₂. The loss matters least at 1.03 eV, where ε is −14 + 13i across c and 4.8 + 3.8i along c. Its lower end is set by the positive ε₁, and just beyond it ε is 4.1 + 4.1i along c. Its upper end is set by the negative ε₁, and just beyond it ε is −11 + 12i across c.", "The remaining notes are on the crystal's structure and ground state.", "The crystal's relaxation began in space group Cm with 4 atoms in the primitive cell, and ended within 0.03 Å of the higher symmetry of space group R3m."]}, "run_times": {"this_property": ["r²SCAN+rVV10 single point with independent-particle optics (4 atoms, 605 k-points, 61 bands, k·p interpolation between the k-points): 70 s on 4 vCPUs (AMD EPYC)."]}}